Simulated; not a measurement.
{"formula": "Rb2SbBr6", "space_group": "Fm-3m", "property": "electric field gradients and quadrupole couplings", "method": {"name": "r²SCAN+rVV10", "program": "dft", "known_error": "In our tests on 74 crystals, 83 quadrupole couplings of various elements lay typically 10% from the measured ones, and within 25% four times in five, though small ones can be far off."}, "notes": ["The gradients are for atoms at rest. Vzz is the tensor's principal value of largest size. A coupling is the size of eQVzz/h, for the isotope's tabulated quadrupole moment Q (Stone, IAEA, INDC(NDS)-0833, 2021).", "Spin–orbit coupling is left out, which can move the gradients at and beside Sb. In our tests it moved some heavy elements' by next to nothing, and Bi's in Bi₂Se₃ by over half."], "caution": "The crystal's structure or ground state is in some doubt; see the notes after the results.", "structure": {"cell": {"a": 10.608}, "sites": [["Rb", "8c", 0.25, 0.25, 0.25], ["Sb", "4a", 0, 0, 0], ["Br", "24e", 0.2525, 0, 0]], "relaxed_in": "r²SCAN+rVV10", "starting_structure": "a calculated one from the Materials Project"}, "values": {"sites": {"Rb": {"Vzz_1e21_V_per_m2": 0.0}, "Sb": {"Vzz_1e21_V_per_m2": 0.0}, "Br": {"Vzz_1e21_V_per_m2": 36.9, "asymmetry": 0.0, "Vzz_axis": "along ⟨100⟩ (towards a neighbouring Sb)", "isotope": "79Br", "quadrupole_coupling_size_MHz": 275, "highest_NQR_line_MHz": 138}}}, "ground_state": {"method": "r²SCAN+rVV10", "program": "dft", "energy_above_hull_meV_per_atom": 0, "magnetic_order": "none"}, "notes_on_the_results": {"notes": ["Among the atoms of Br, Vzz lies along 3 different directions.", "By Löwdin's projections, Br's p orbital along the axis of Vzz holds 1.56 electrons, and the two across it 1.94 each on average. These counts move charge from anions to cations, so they compare only between sites with like neighbours, and to about 0.03 electron. In our tests such counts followed large changes of a gradient, but not always those of about 10%.", "The remaining notes are on the crystal's structure and ground state.", "The crystal's relaxation began in space group I4_1/a with 36 atoms in the primitive cell, and ended within 0.03 Å of the higher symmetry of space group Fm-3m.", "By the formula's charges, its Sb has a partly filled s shell, so in the real crystal those ions may split into two valences and open a gap. In our tests BaBiO₃, SrBiO₃ and BiO₂ were metals with one Bi site, but had gaps in lower forms with two."]}, "run_times": {"this_property": ["r²SCAN+rVV10 single point with electric field gradients (9 atoms, 11×11×11 k-mesh): 9 s on 16 vCPUs (Intel Xeon).", "r²SCAN+rVV10 single point with electric field gradients (9 atoms, 9×9×9 k-mesh): 24 s on 4 vCPUs (Intel Xeon).", "r²SCAN+rVV10 single point (9 atoms, 7×7×7 k-mesh): 22 s on 4 vCPUs (Intel Xeon).", "Together these used 5.5 vCPU-minutes."]}}